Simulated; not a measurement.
{"formula": "LaNiSn3", "space_group": "Pmn2_1", "property": "relaxed structure and formation energy", "method": {"name": "r²SCAN", "program": "dft", "known_error": "On alloys and other crystals with few anions or none in our tests, it missed measured formation enthalpies by 0.05 eV per atom and volumes by 1.5% on average. Its competing phases and elements may have used any of our builds. Put on one zero, their energies agreed within 0.13 meV per atom in nine of ten, but about one magnetic run in fifty ended in another state."}, "notes": ["A learned potential took the relaxation's first steps, and DFT finished it. No distortion of lower symmetry was looked for, except any that an order of spins or orbitals brings, so the crystal may be unstable against one.", "The values with spin–orbit coupling rest on a further run, with no atom moved. All the others leave it out.", "The hull is built from a list of measured and predicted phases of these elements, in the same method. Most of those were relaxed by a learned potential and then loosely by DFT, which in a few left the potential's cell as it was.", "In our tests the cohesive energies of 22 transition metals missed by 0.4 eV per atom on average, and a compound carries its elements' errors in proportion.", "The states at the Fermi level are averaged over about 0.1 eV.", "A label such as Sn1 counts that element's sites, in the structure's order.", "The formation energy is relative to double hcp La, ferromagnetic fcc Ni and grey Sn.", "r²SCAN puts grey tin, the reference for Sn, about 0.1 eV per atom too far below white tin, the metal (against the real difference in Mehl et al., arXiv:2010.07168). So a metal's formation energy can be about 0.1 eV too high for each Sn atom, as our fit to measured intermetallics also finds, with a wide scatter. That changes its energy above the hull only where elemental Sn is a competing phase."], "values": {"formation_energy_eV_per_atom": -0.546, "energy_above_hull_meV_per_atom": 40, "cohesive_energy_eV_per_atom": 4.22, "band_gap_eV": 0.0, "states_at_fermi_level_per_eV_per_atom": 0.29, "unenhanced_sommerfeld_coefficient_mJ_per_K2_per_mol_of_atoms": 0.69, "density_g_per_cm3": 7.58, "volume_Å3_per_atom": 24.26, "magnetic_order": "none", "formation_energy_with_spin_orbit_eV_per_atom": -0.546, "band_gap_with_spin_orbit_eV": 0.0, "states_at_fermi_level_with_spin_orbit_per_eV_per_atom": 0.3, "dimensions_of_bonding": 3, "is_polar": true, "nearest_neighbours_Å": {"Ni–Sn": 2.5, "La–Ni": 3.16}, "neighbours": {"La": "2 Ni at 3.16 and 3.49 Å and 12 Sn at 3.20 to 3.94 Å", "Ni": "5 Sn (1 at 2.50, 2 at 2.51 and 2 at 2.55 Å) and 2 La at 3.16 and 3.49 Å", "Sn1": "1 Ni at 2.50 Å, 4 Sn (2 at 3.17 and 2 at 3.38 Å) and 4 La (1 at 3.20, 2 at 3.34 and 1 at 3.52 Å)", "Sn2": "2 Ni at 2.51 and 2.55 Å (135° apart), 4 Sn at 3.17 to 3.47 Å and 4 La at 3.35 to 3.94 Å [3 more Sn at 3.58 to 3.70 Å]"}, "lowest_mixture_of_other_formulas": [{"formula": "La2NiSn6", "space_group": "Amm2", "share_of_atoms": 0.6, "formation_energy_eV_per_atom": -0.576, "structure_is_from": "Alexandria"}, {"formula": "LaNiSn2", "space_group": "Cmcm", "share_of_atoms": 0.267, "formation_energy_eV_per_atom": -0.698, "structure_is_from": "the Materials Project"}, {"formula": "NiSn", "space_group": "P6_3/mmc", "share_of_atoms": 0.133, "formation_energy_eV_per_atom": -0.21}], "energy_above_that_mixture_meV_per_atom": 13}, "structure": {"cell": {"a": 6.656, "b": 5.995, "c": 6.079}, "sites": [["La", "2a", 0, 0.132, 0], ["Ni", "2a", 0, 0.6013, 0.2377], ["Sn", "2a", 0, 0.8946, 0.5293], ["Sn", "4b", 0.2391, 0.3431, 0.4455]], "relaxed_in": "r²SCAN", "before_relaxation": {"source": "a calculated one from the Alexandria database", "space_group": "Pmn2_1", "cell": {"a": 6.732, "b": 6.004, "c": 6.118}, "sites": [["La", "2a", 0, 0.129, 0], ["Ni", "2a", 0, 0.6024, 0.2321], ["Sn", "2a", 0, 0.8948, 0.5278], ["Sn", "4b", 0.2406, 0.3449, 0.4384]]}}, "notes_on_the_results": {"notes": ["The crystal lies 40 meV per atom above another structure of this formula, one from OQMD in space group Cmmm. That structure has a formation energy of −0.586 eV per atom and 24.4 Å³ per atom, and is listed with 10 atoms in its primitive cell. On its own mesh of k-points, that structure's gap is zero in r²SCAN.", "No lower state came from starting with parallel or opposed spins.", "Its electrons could fill whole bands, but these overlap the next by at least 1.33 eV."]}, "run_times": {"relaxation_and_ground_state": ["The learned potential PET-OMat, first guess at the structure, which DFT may not use (10 atoms): 9 s on 4 vCPUs (AMD EPYC).", "r²SCAN single point, 6 runs (10 atoms): from 12 s (128 k-points, light settings) to 43 s (360 k-points) on 4 vCPUs, summing to 2.6 min.", "r²SCAN single point, 5 runs (spin-polarised, light settings): from 9 s to 32 s (both of those: 20 atoms, 64 k-points) on 16 vCPUs, summing to 1.7 min.", "r²SCAN relaxation, 2 runs (10 atoms): 38 s (360 k-points, 4 steps) and 42 s (160 k-points, 6 steps) on 16 vCPUs (Intel Xeon).", "r²SCAN single point with band energies (10 atoms, 200 k-points, bands at 180 k-points): 16 s on 16 vCPUs (AMD EPYC).", "r²SCAN single point with density of states (10 atoms, 5×5×5 k-mesh, 10×10×10 k-mesh for the density of states): 20 s on 16 vCPUs (Intel Xeon).", "r²SCAN+SOC single point with density of states (10 atoms, 5×5×5 k-mesh, 10×10×10 k-mesh for the density of states): 2.2 min on 16 vCPUs (Intel Xeon).", "Together these used 1.8 vCPU-hours."]}}